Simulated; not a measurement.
{"formula": "SnGe7Te8", "space_group": "R3m", "property": "Raman spectrum", "method": {"name": "harmonic modes at Γ, from force constants by displacements in r²SCAN+rVV10, and Born charges and Raman tensors by perturbation theory in r²SCAN, with Placzek's formula for a powder's areas at 532 nm and 300 K, off resonance", "program": "The DFT code, with our own scripts for the modes, their symmetries and their areas", "known_error": "In our tests on 40 insulators, half of 110 measured Raman lines were met within 1.4%, and nine in ten within 7%."}, "notes": ["Those differ slightly, which adds to the error of any difference between the runs, and can by itself fail a check.", "Strongest means of largest area. Widths aren't calculated, and a narrow line may stand taller.", "Only a few kinds of bond are examined in naming a mode's motion, so it may also stretch others.", "Polar modes are given at their transverse frequencies, with only the Raman area that is scattered within about 15 cm⁻¹ of those. Their longitudinal and oblique waves scatter at other frequencies, and are left out of the lines, the total and the shares.", "The values leave out spin–orbit coupling."], "caution": "Some of these results are doubtful; see the notes after them.", "values": {"lines_allowed_by_symmetry": 26, "strongest_line_cm-1": null, "strongest_line_percent_of_area": null, "strongest_line_efficiency_1e-9_per_cm_per_sr": null, "total_efficiency_1e-9_per_cm_per_sr": null, "lines": [{"frequency_cm-1": 51, "symmetry": "E", "area_percent_of_strongest": null, "kinetic_energy_and_motion": "Te 41%, Ge 32%, Sn 27%"}, {"frequency_cm-1": 55, "symmetry": "A1", "area_percent_of_strongest": null, "kinetic_energy_and_motion": "Te 54%, Ge 24%, Sn 23%"}, {"frequency_cm-1": 57, "symmetry": "E", "area_percent_of_strongest": null, "kinetic_energy_and_motion": "Te 66%, Ge 32%"}, {"frequency_cm-1": 62, "symmetry": "E", "area_percent_of_strongest": null, "kinetic_energy_and_motion": "Te 57%, Ge 42%"}, {"frequency_cm-1": 73, "symmetry": "A1", "area_percent_of_strongest": null, "kinetic_energy_and_motion": "Te 59%, Ge 27%"}, {"frequency_cm-1": 76, "symmetry": "E", "area_percent_of_strongest": null, "kinetic_energy_and_motion": "Te 54%, Ge 34%"}, {"frequency_cm-1": 78, "symmetry": "E", "area_percent_of_strongest": null, "kinetic_energy_and_motion": "Te 58%, Ge 42%"}, {"frequency_cm-1": 81, "symmetry": "A1", "area_percent_of_strongest": null, "kinetic_energy_and_motion": "Te 71%, Ge 28%"}, {"frequency_cm-1": 88, "symmetry": "A1", "area_percent_of_strongest": null, "kinetic_energy_and_motion": "Te 82%, Ge 18%"}, {"frequency_cm-1": 89, "symmetry": "E", "area_percent_of_strongest": null, "kinetic_energy_and_motion": "Te 52%, Ge 47%"}, {"frequency_cm-1": 94, "symmetry": "E", "area_percent_of_strongest": null, "kinetic_energy_and_motion": "Ge 59%, Te 40%; stretches Ge–Te"}, {"frequency_cm-1": 97, "symmetry": "E", "area_percent_of_strongest": null, "kinetic_energy_and_motion": "Te 57%, Ge 41%"}, {"frequency_cm-1": 98, "symmetry": "A1", "area_percent_of_strongest": null, "kinetic_energy_and_motion": "Ge 41%, Te 35%, Sn 24%"}, {"frequency_cm-1": 101, "symmetry": "E", "area_percent_of_strongest": null, "kinetic_energy_and_motion": "Te 60%, Sn 22%, Ge 18%; stretches Sn–Te and Ge–Te"}, {"frequency_cm-1": 116, "symmetry": "E", "area_percent_of_strongest": null, "kinetic_energy_and_motion": "Ge 56%, Te 38%; stretches Ge–Te"}, {"frequency_cm-1": 116, "symmetry": "A1", "area_percent_of_strongest": null, "kinetic_energy_and_motion": "Ge 66%, Te 33%; stretches Ge–Te"}, {"frequency_cm-1": 127, "symmetry": "A1", "area_percent_of_strongest": null, "kinetic_energy_and_motion": "Te 59%, Sn 21%, Ge 20%; stretches Sn–Te and Ge–Te"}, {"frequency_cm-1": 133, "symmetry": "E", "area_percent_of_strongest": null, "kinetic_energy_and_motion": "Te 50%, Ge 42%; stretches Ge–Te"}, {"frequency_cm-1": 135, "symmetry": "E", "area_percent_of_strongest": null, "kinetic_energy_and_motion": "Ge 55%, Te 43%; stretches Ge–Te"}, {"frequency_cm-1": 137, "symmetry": "A1", "area_percent_of_strongest": null, "kinetic_energy_and_motion": "Te 67%, Ge 30%"}, {"frequency_cm-1": 138, "symmetry": "E", "area_percent_of_strongest": null, "kinetic_energy_and_motion": "Te 58%, Ge 41%"}, {"frequency_cm-1": 145, "symmetry": "E", "area_percent_of_strongest": null, "kinetic_energy_and_motion": "Ge 53%, Te 45%"}, {"frequency_cm-1": 147, "symmetry": "A1", "area_percent_of_strongest": null, "kinetic_energy_and_motion": "Ge 64%, Te 36%; stretches Ge–Te"}, {"frequency_cm-1": 174, "symmetry": "E", "area_percent_of_strongest": null, "kinetic_energy_and_motion": "Ge 76%, Te 18%"}, {"frequency_cm-1": 174, "symmetry": "A1", "area_percent_of_strongest": null, "kinetic_energy_and_motion": "Ge 79%, Te 17%"}, {"frequency_cm-1": 181, "symmetry": "A1", "area_percent_of_strongest": null, "kinetic_energy_and_motion": "Ge 71%, Te 25%"}], "optical_modes_by_where_symmetry_allows_them": {"Raman and infrared": "11A1 + 15E", "neither Raman nor infrared": "4A2"}, "mean_electronic_permittivity": 36.44}, "structure": {"cell": {"a": 8.415, "c": 21.837}, "sites": [["Sn", "3a", 0, 0, 0], ["Ge", "3a", 0, 0, 0.4979], ["Ge", "9b", 0.1672, 0.8328, 0.3267], ["Ge", "9b", 0.1662, 0.8338, 0.8279], ["Te", "3a", 0, 0, 0.2611], ["Te", "3a", 0, 0, 0.7614], ["Te", "9b", 0.1619, 0.8381, 0.5923], ["Te", "9b", 0.1685, 0.8315, 0.0964]], "relaxed_in": "r²SCAN+rVV10", "starting_structure": "an ordered model of a disordered alloy, made by putting other elements into a structure from the Materials Project or the Crystallography Open Database and relaxing it with the learned potential PET-OMat"}, "ground_state": {"method": "r²SCAN+rVV10", "program": "dft", "energy_above_hull_meV_per_atom": 30, "magnetic_order": "none"}, "notes_on_the_results": {"notes": ["In r²SCAN+rVV10 the least direct gap is only 0.37 eV, under our limit of 0.7 eV, below which a response of third order depends strongly on the gap, and may not be converged. So the lines' areas are unsettled, and nothing that rests on them counts as a value.", "By the unsettled areas, the line of largest area, at 94 cm⁻¹ and of symmetry E, has an efficiency of 2420190 × 10⁻⁹ per cm and steradian, and 52% of the area of all the transverse lines. Together, they have 4691974 × 10⁻⁹ per cm and steradian.", "With a least direct gap of only 0.37 eV in r²SCAN+rVV10, the Raman strengths are rough, and in our test a gap of 1.2 eV gave ZnO the wrong strongest line. They grow fast as a gap narrows, so any error in the gap shows in them, and a laser of 2.33 eV that is near the real gap, or above it, gives other strengths, by resonance.", "A separate calculation of its harmonic spectrum, by frozen waves, found no imaginary mode at its own wavevectors.", "The remaining notes are on the crystal's structure and ground state.", "In r²SCAN+rVV10, a gap as narrow as this crystal's is often half the real one, or less."]}, "run_times": {"this_property": ["r²SCAN+rVV10 finite-difference Γ-point phonons with their ground state (16 atoms, 108 k-points): 5.4 min on 16 vCPUs (AMD EPYC).", "r²SCAN DFPT permittivity and Born charges with their ground state (16 atoms, 108 k-points, 384-point k-mesh for the field's response in a reduced basis): 8.8 min on 16 vCPUs (AMD EPYC).", "r²SCAN DFPT permittivity and Born charges with their ground state (16 atoms, 7×7×7 k-mesh, further k-points of its own for the field's response): 6.8 min on 16 vCPUs (AMD EPYC).", "r²SCAN DFPT Raman tensors and χ⁽²⁾ with their ground state (16 atoms, 3×3×3 k-mesh, 9×9×9 k-mesh for the density and further k-points of its own for the field's response): 63 min on 16 vCPUs (AMD EPYC).", "Together these used 22 vCPU-hours."]}}